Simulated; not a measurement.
{"material": "amorphous B₆₅H₃₅ at 1.476 g/cm³", "family": "covalent amorphous films", "design": {"base": "B", "second": "H", "second_percent": 35, "third": null, "third_percent": 0, "fourth": null, "fourth_percent": 0, "packing": 74}, "nominal_atomic_percent": {"B": 65.0, "H": 35.0}, "method": "One cell of this glass, which learned potentials quenched from the melt and DFT then relaxed. One cell's values scatter about the glass's. Springs hindered gas molecules from forming while it was hot, and where there is Si they also hinder any O from bonding to C or H. The density is an input. So fast a quench leaves far more dangling bonds than a real film has, and the composition may really crystallise or unmix. VASP then calculated the cells in r²SCAN+rVV10 at one k-point, without spin. A cell counts as relaxed if no force is over 0.15 eV/Å. A learned potential proposes how the ions follow a strain or a field, and directions in which it slides are pinned. That can leave one cell's modulus a fifth too high. The moduli are Voigt's averages, an upper bound. Neighbours are counted within 0.4 Å of the sum of their covalent radii but not across four-membered rings, and their means are over the atoms other than hydrogen. The mean bond length averages each kind of bond's median, and leaves out bonds to hydrogen. The formation energy is from the elements' crystals and molecules, whose runs had their own cutoff and k-meshes, with no correction. The electrons' responses are plain r²SCAN's. The spectrum is of independent electrons on a finer mesh, with the empty bands raised by HSE06's shift. The index is at 633 nm, from ε∞ in a finite field, with that spectrum's dispersion. A defect's absorption can pull a cell's index below √ε∞.", "check_against_measurements": {"summary": "Against measurements on deposited films, at their measured densities, this method's mean error, and its root-mean-square error in a change, were: Young's modulus 15% high and 31% (9 cases, and 4 with no value); index 31% high and 76% (10 cases, and 7 with no value); dielectric constant κ 4% low and 23% (13 cases, and 1 with no value). Over amorphous materials of all sorts, they were 1% high and 2% for 50 bond lengths, and 1% high and 13% for 53 coordination numbers. The index did no better than predicting no change. No formation energy or thermal conductivity was compared.", "properties": {"Young's modulus": {"bar": "missed, with an error in a change of 31%, against a bar of 22% and 143% for predicting no change", "least_change_taken_as_resolved": "37%"}, "dielectric constant κ": {"bar": "missed, with an error in a change of 23%, against a bar of 15% and 40% for predicting no change", "least_change_taken_as_resolved": "27%"}, "mean bond length": {"bar": "missed, with an error in a change of 2.7% among films, against a bar of 2% and 22% for predicting no change", "least_change_taken_as_resolved": "4%"}, "mean coordination number": {"bar": "missed, with an error in a change of 13% (15% among films), against a bar of 10% and 69% for predicting no change", "least_change_taken_as_resolved": "17%"}}, "failed": {"refractive index": "an error in a change of 76%, against a bar of 3.5% and 18% for predicting no change"}}, "atoms_in_the_cell": {"B": 87, "H": 47}, "density_g_per_cm3": 1.476, "youngs_modulus_gpa": 87.655, "mean_coordination": 6.011, "mean_bond_length_angstrom": 1.781, "formation_energy_ev_per_atom": 0.065, "pressure_gpa": -0.35, "bulk_modulus_gpa": 49.7, "shear_modulus_gpa": 36.34, "failures": [], "structure_from_the_learned_potential": {"cubic_cell_side_angstrom": 10.358, "positions_angstrom": {"B": [[3.492, 1.069, 3.539], [6.757, 3.483, 0.049], [0.498, 9.323, 6.12], [1.925, 4.91, 3.632], [2.807, 7.038, 5.463], [9.252, 7.107, 10.232], [0.448, 3.926, 9.864], [1.55, 5.72, 5.184], [5.224, 4.128, 9.617], [6.266, 10.209, 7.804], [5.193, 2.629, 8.639], [7.698, 9.674, 0.334], [6.34, 0.073, 5.895], [0.405, 0.998, 8.689], [3.956, 0.815, 0.251], [2.647, 10.151, 2.675], [7.66, 0.869, 8.321], [3.446, 10.083, 9.464], [3.482, 2.695, 2.759], [9.517, 8.955, 10.257], [4.988, 6.035, 3.924], [3.767, 3.709, 5.615], [9.67, 1.64, 1.037], [6.937, 1.252, 6.777], [0.428, 2.413, 2.499], [10.324, 1.544, 7.066], [4.176, 0.441, 1.964], [8.027, 0.361, 5.872], [1.257, 1.602, 0.909], [2.103, 6.586, 3.775], [1.905, 8.25, 6.246], [7.838, 8.051, 10.174], [0.16, 9.221, 1.428], [9.742, 6.371, 1.349], [3.206, 9.619, 1.034], [2.153, 4.091, 5.14], [7.485, 4.154, 7.703], [2.243, 0.354, 10.318], [4.916, 1.7, 2.861], [7.688, 8.137, 2.75], [9.301, 9.014, 2.788], [6.802, 2.573, 7.818], [10.27, 9.614, 8.889], [9.298, 3.133, 10.16], [9.098, 2.2, 2.619], [6.683, 1.978, 9.469], [5.122, 4.447, 4.832], [9.047, 7.085, 2.816], [2.87, 5.114, 6.465], [0.969, 8.757, 7.738], [9.609, 9.105, 7.326], [9.614, 0.178, 6.218], [1.989, 1.445, 2.637], [1.738, 10.142, 8.609], [0.362, 7.681, 0.58], [8.714, 3.284, 1.408], [9.291, 0.391, 7.953], [3.507, 4.054, 3.877], [4.773, 4.766, 6.568], [7.684, 9.73, 2.074], [1.979, 9.941, 6.855], [3.412, 5.666, 3.01], [9.687, 3.813, 2.805], [1.506, 4.434, 0.788], [5.55, 5.97, 5.608], [5.312, 2.574, 0.002], [9.134, 10.267, 1.187], [4.572, 7.318, 5.215], [1.65, 1.194, 7.442], [7.924, 3.33, 9.148], [0.29, 2.132, 9.912], [0.189, 7.674, 2.287], [2.116, 2.962, 1.648], [4.498, 2.013, 1.312], [4.174, 6.423, 6.642], [3.688, 7.204, 3.761], [1.838, 2.945, 10.268], [5.053, 0.029, 9.165], [6.901, 8.411, 1.235], [10.07, 4.653, 1.17], [7.954, 6.898, 1.33], [6.737, 0.179, 9.573], [6.827, 4.766, 9.174], [1.524, 10.246, 1.407], [5.743, 4.136, 7.878], [0.993, 4.134, 2.417], [0.922, 0.652, 5.92]], "H": [[2.73, 2.842, 9.51], [1.377, 7.481, 10.356], [2.482, 2.018, 7.494], [2.171, 5.389, 0.59], [9.329, 4.386, 3.777], [7.258, 5.933, 1.332], [6.244, 9.057, 7.465], [8.168, 4.635, 6.865], [4.263, 2.125, 8.095], [5.453, 10.191, 5.168], [9.32, 6.446, 9.248], [7.352, 3.587, 1.285], [5.898, 1.933, 3.463], [1.385, 3.223, 5.39], [1.436, 7.602, 7.685], [3.403, 8.46, 0.893], [9.596, 9.546, 3.809], [7.038, 7.955, 3.724], [4.2, 7.012, 7.683], [2.439, 9.337, 3.489], [0.449, 4.572, 8.869], [8.531, 1.581, 3.443], [7.024, 5.887, 9.462], [3.664, 5.595, 1.857], [3.826, 2.576, 5.966], [6.026, 3.775, 4.457], [9.952, 2.654, 6.874], [0.776, 8.45, 5.266], [7.364, 9.691, 5.391], [3.927, 8.128, 3.078], [7.277, 7.755, 9.171], [8.828, 8.214, 7.253], [8.977, 6.462, 3.824], [5.016, 8.402, 5.343], [5.822, 6.093, 3.089], [5.722, 8.256, 1.167], [0.932, 1.645, 3.432], [3.54, 0.779, 4.68], [7.106, 0.177, 2.725], [2.982, 9.422, 6.338], [2.285, 5.058, 7.503], [1.254, 7.445, 3.113], [4.36, 4.857, 9.986], [1.344, 1.03, 4.909], [0.466, 5.921, 5.634], [4.996, 0.284, 7.842], [6.699, 6.222, 5.803]]}}, "structure_relaxed_by_dft": {"cubic_cell_side_angstrom": 10.358, "positions_angstrom": {"B": [[3.463, 0.962, 3.53], [6.881, 3.595, 0.133], [0.382, 9.299, 6.093], [2.048, 4.869, 3.62], [2.788, 7.144, 5.38], [9.221, 7.136, 10.205], [0.59, 3.967, 9.816], [1.707, 5.626, 5.251], [5.236, 4.09, 9.705], [6.261, 10.248, 7.842], [5.365, 2.591, 8.794], [7.548, 9.746, 0.335], [6.202, 0.195, 5.933], [0.358, 1.088, 8.635], [3.964, 0.534, 0.252], [2.593, 10.073, 2.693], [7.69, 0.964, 8.398], [3.263, 0.092, 9.206], [3.486, 2.57, 2.72], [9.576, 8.957, 10.228], [5.105, 6.204, 4.005], [3.882, 3.572, 5.536], [9.642, 1.673, 0.964], [6.965, 1.24, 6.864], [0.511, 2.419, 2.492], [10.228, 1.582, 6.996], [4.185, 0.292, 1.992], [7.886, 0.301, 5.776], [1.218, 1.619, 0.9], [2.213, 6.52, 3.833], [1.865, 8.368, 6.02], [7.824, 8.102, 10.176], [0.118, 9.217, 1.394], [9.754, 6.382, 1.327], [3.114, 9.504, 1.066], [2.238, 3.969, 5.114], [7.454, 4.226, 7.708], [2.176, 0.21, 10.337], [4.924, 1.557, 2.864], [7.693, 8.175, 2.745], [9.302, 9.018, 2.774], [6.881, 2.628, 7.855], [10.254, 9.684, 8.874], [9.402, 3.352, 10.155], [9.148, 2.248, 2.579], [6.891, 2.085, 9.521], [5.15, 4.509, 4.75], [9.031, 7.092, 2.809], [2.93, 4.782, 6.517], [0.9, 8.728, 7.713], [9.533, 9.127, 7.335], [9.474, 0.184, 6.205], [2.011, 1.417, 2.603], [1.638, 10.192, 8.539], [0.36, 7.674, 0.558], [8.769, 3.34, 1.371], [9.252, 0.449, 7.957], [3.558, 3.947, 3.834], [4.728, 4.712, 6.56], [7.684, 9.776, 2.078], [1.871, 9.938, 6.798], [3.595, 5.631, 3.08], [9.811, 3.81, 2.831], [1.63, 4.445, 0.804], [5.521, 5.988, 5.672], [5.564, 2.588, 0.155], [9.11, 10.296, 1.115], [4.542, 7.356, 5.312], [1.565, 1.226, 7.359], [8.011, 3.531, 9.186], [0.338, 2.186, 9.878], [0.185, 7.678, 2.28], [2.147, 2.922, 1.642], [4.641, 1.783, 1.253], [4.015, 6.337, 6.633], [3.744, 7.251, 3.776], [1.899, 2.943, 10.267], [4.877, 0.529, 8.949], [6.863, 8.431, 1.24], [10.168, 4.698, 1.134], [7.946, 6.93, 1.311], [6.649, 0.332, 9.628], [6.775, 4.851, 9.158], [1.482, 10.209, 1.418], [5.672, 4.079, 7.9], [1.071, 4.175, 2.407], [0.798, 0.632, 5.86]], "H": [[2.811, 2.8, 9.531], [1.38, 7.428, 0.002], [2.441, 2.019, 7.324], [2.364, 5.347, 0.609], [9.466, 4.295, 3.859], [7.237, 5.974, 1.308], [6.368, 9.06, 7.739], [8.074, 4.747, 6.847], [4.493, 1.744, 8.352], [5.262, 0.034, 5.249], [9.271, 6.486, 9.208], [7.431, 3.652, 1.377], [5.849, 1.83, 3.546], [1.405, 3.138, 5.289], [1.266, 7.597, 7.898], [3.254, 8.344, 0.891], [9.605, 9.557, 3.792], [7.044, 8.046, 3.731], [3.973, 6.869, 7.709], [2.269, 9.306, 3.529], [0.671, 4.574, 8.798], [8.495, 1.662, 3.369], [6.831, 5.993, 9.425], [3.833, 5.617, 1.918], [4.095, 2.426, 5.803], [6.115, 3.903, 4.389], [9.856, 2.684, 6.761], [0.658, 8.443, 5.206], [7.193, 9.722, 5.264], [3.946, 8.151, 3.04], [7.293, 7.831, 9.149], [8.724, 8.259, 7.309], [8.942, 6.459, 3.813], [4.975, 8.435, 5.578], [5.986, 6.39, 3.242], [5.682, 8.275, 1.194], [0.983, 1.623, 3.426], [3.448, 0.73, 4.689], [7.124, 0.214, 2.752], [2.893, 9.497, 6.243], [2.378, 4.555, 7.546], [1.219, 7.371, 3.089], [4.326, 4.749, 10.077], [1.225, 0.948, 4.826], [0.592, 5.808, 5.653], [4.79, 10.279, 7.831], [6.647, 6.238, 5.967]]}}, "run_times": ["melt and quenches on learned NEPs in LAMMPS, and an anneal on PET-MAD-S 1.6, 6 runs (132 to 134 atoms): 5,467 to 5,617 s each on 4 vCPUs (AMD EPYC).", "r²SCAN+rVV10 relaxation in VASP, 4 runs (132 to 134 atoms): 661 to 1,937 s each on 16 vCPUs (AMD EPYC).", "r²SCAN response to a field in VASP, with no result: 69 s on 16 vCPUs (AMD EPYC).", "r²SCAN+rVV10 elastic constants in VASP, 4 runs (132 to 134 atoms): 554 to 1,922 s each on 16 vCPUs (AMD EPYC, Intel Xeon).", "HSE06 levels in VASP, 3 runs (132 to 134 atoms): 66 to 85 s each on 16 vCPUs (AMD EPYC).", "r²SCAN optical spectrum in VASP, 3 runs (132 to 134 atoms): 284 to 388 s each on 16 vCPUs (AMD EPYC).", "r²SCAN response to a field in VASP, 2 runs (134 atoms): 409 to 644 s each on 16 vCPUs (AMD EPYC, Intel Xeon).", "r²SCAN+rVV10 force constants in VASP (134 atoms): 556 s on 16 vCPUs (Intel Xeon).", "r²SCAN+rVV10 force constants in VASP, with no result: 535 s on 16 vCPUs (AMD EPYC)."]}